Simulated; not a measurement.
{"formula": "Pr3WO6(BO3)", "space_group": "P6_3", "property": "lattice thermal conductivity", "of": {"temperature_K": 300}, "method": {"name": "the phonons' Boltzmann equation with three-phonon, four-phonon and isotope scattering, and wave-like tunnelling between branches, on forces from r²SCAN", "program": "Our DFT code, phono3py 4.13 and FourPhonon 1.3, with our own scripts for the force constants", "known_error": "In our test of r²SCAN near 300 K on 44 crystals that are bonded in three dimensions, it lay typically 13% above single crystals' measured values and 50% above polycrystals', and one in ten was off by a factor of 2."}, "notes": ["The crystal is taken as perfectly ordered, and any mixing of its elements on one kind of site, as in a solid solution, would usually lower the conductivity, and greatly if their masses differ widely.", "The conductivity is a mean over directions, for the perfect lattice as it is at 0 K, whether or not that survives to this temperature.", "The force constants were fitted to the forces in 50 randomly displaced supercells, with Born charges found by perturbation theory in our DFT code with r²SCAN.", "The strongest bonds set the cubic forces' share, which says little of a loosely held atom.", "The carriers' medians are weighted by the heat that each mode carries, and that of the free path needn't be the product of the other two. These medians follow whichever modes still carry the heat, so more scattering can raise them.", "Branches are counted from the lowest at each wavevector.", "The phonons' mesh has 225 wavevectors, and a listed mode's share of the heat is that of all its equivalent wavevectors together. The modes nearest Γ also stand for the longer waves that the mesh misses, so their shares, and those of the lowest frequencies, depend on the mesh.", "Tunnelling between branches is in the conductivity, and is left out of the shares of the heat and of the medians.", "The 4f levels of Pr, which scatter phonons and hold heat in a real crystal, are left out.", "An element's sites are numbered in the order in which the structure lists them.", "Wavevectors q are in the reciprocal axes of the conventional cell.", "Our tests of these vibrations against measurement had no crystal with a partly filled 4f shell in the core.", "The values leave out spin–orbit coupling.", "The remaining notes are on the crystal's structure and ground state.", "Pr is calculated as trivalent, with its 4f electrons held in the core, so their moment and levels are left out. Its PAW file is pslibrary's, regenerated with an added f projector that was set by agreement with VASP.", "Pr's filled 4f level can really lie above the anions' bands, and narrow the gap greatly.", "The gap in r²SCAN is usually too narrow, unless a real 4f level lies inside it.", "The ground state's values with spin–orbit coupling are our DFT code's without it, plus the changes that VASP finds in r²SCAN, since our DFT code can't add it with our PAW files that hold 4f electrons in the core."], "values": {"conductivity_W_per_m_K": 2.5, "conductivity_by_axis_W_per_m_K": {"a": 2.4, "b": 2.4, "c": 2.6}, "isotopically_pure_conductivity_W_per_m_K": 2.5, "conductivity_in_100_nm_grains_W_per_m_K": 1.8, "conductivity_by_axis_within_one_100_nm_grain_W_per_m_K": {"a": 1.8, "b": 1.8, "c": 2.0}, "frequency_below_which_heat_is_carried_in_100_nm_grains_cm-1": {"50%": 54, "90%": 181}, "percent_of_heat_by_the_lowest_three_branches_in_100_nm_grains": 71, "lattice_thermal_diffusivity_mm2_per_s": 1.1, "isochoric_heat_capacity_MJ_per_m3_K": 2.29, "heat_carriers": {"median_free_path_nm": 31, "median_speed_km_per_s": 2.7, "median_lifetime_ps": 9.7, "percent_of_heat_capacity_that_carries_half_the_heat": 0.5}, "frequency_below_which_heat_is_carried_cm-1": {"50%": 46, "90%": 133}, "percent_of_heat_by_frequency_cm-1": {"0 to 50": 59, "50 to 100": 26, "100 to 150": 6, "150 to 200": 2, "200 to 250": 1, "250 to 300": 1, "over 300": 4}, "percent_of_heat_by_branch": {"1": 27, "2": 36, "3": 16, "4": 2, "5": 1, "6": 1, "7 to 84": 16}, "modes_that_carry_the_most_heat": [{"branch": 2, "at": "q = (1/5, 0, 1/9)", "equivalent_wavevectors": 12, "frequency_cm-1": 32, "speed_km_per_s": 2.7, "lifetime_ps": 28, "percent_of_heat": 9.4}, {"branch": 1, "at": "q = (1/5, 0, 0)", "equivalent_wavevectors": 6, "frequency_cm-1": 25, "speed_km_per_s": 2.9, "lifetime_ps": 32, "percent_of_heat": 7.7}, {"branch": 1, "at": "q = (1/5, 0, 1/9)", "equivalent_wavevectors": 12, "frequency_cm-1": 32, "speed_km_per_s": 2.9, "lifetime_ps": 21, "percent_of_heat": 7.6}, {"branch": 2, "at": "q = (1/5, 0, 0)", "equivalent_wavevectors": 6, "frequency_cm-1": 27, "speed_km_per_s": 2.9, "lifetime_ps": 32, "percent_of_heat": 7.4}, {"branch": 3, "at": "q = (1/5, 0, 0)", "equivalent_wavevectors": 6, "frequency_cm-1": 47, "speed_km_per_s": 4.9, "lifetime_ps": 8.7, "percent_of_heat": 6.0}, {"branch": 3, "at": "q = (1/5, 0, 1/9)", "equivalent_wavevectors": 12, "frequency_cm-1": 58, "speed_km_per_s": 4.5, "lifetime_ps": 5.1, "percent_of_heat": 4.6}, {"branch": 2, "at": "q = (1/5, 0, 2/9)", "equivalent_wavevectors": 12, "frequency_cm-1": 45, "speed_km_per_s": 2.6, "lifetime_ps": 12, "percent_of_heat": 2.9}, {"branch": 2, "at": "q = (1/5, 1/5, 1/9)", "equivalent_wavevectors": 12, "frequency_cm-1": 48, "speed_km_per_s": 2.6, "lifetime_ps": 12, "percent_of_heat": 2.9}], "heat_capacity_weighted_anharmonic_linewidth_percent_of_frequency": 2.5, "cubic_forces_at_classical_thermal_displacements_percent_of_harmonic": 14, "four_phonon_percent_of_heat_carrying_phonons_scattering": 9, "tunnelling_percent_of_conductivity": 16}, "structure": {"cell": {"a": 8.774, "c": 5.578}, "sites": [["Pr", "6c", 0.0842, 0.3592, 0], ["W", "2b", "1/3", "2/3", 0.459], ["B", "2a", 0, 0, 0.3431], ["O", "6c", 0.0449, 0.1741, 0.3508], ["O", "6c", 0.1402, 0.6213, 0.2352], ["O", "6c", 0.2013, 0.7285, 0.6604]], "relaxed_in": "r²SCAN", "starting_structure": "a calculated one from the Materials Project"}, "ground_state": {"method": "r²SCAN", "program": "our DFT code", "energy_above_hull_meV_per_atom": 0, "magnetic_order_without_4f_moments": "none"}, "notes_on_the_results": {"notes": ["The conductivity would be 9% higher without four-phonon scattering, and unchanged in the relaxation-time approximation.", "Our own correction for the longest sound waves, which phono3py's mesh samples poorly, gives 17% of the conductivity.", "The grains' walls are taken to scatter every phonon. The conductivity in grains includes 0.39 W/(m K) of tunnelling, which was calculated again with the walls' scattering added to the modes' widths. The values by axis within one grain include tunnelling.", "Tunnelling isn't calculated again for the mean values without four-phonon scattering and with one isotope of each element, but is held at 0.39 W/(m K).", "By the fitted force constants, the lowest optical mode at Γ is 81 cm⁻¹, moving the atoms mostly perpendicular to c, with 51% of its kinetic energy on Pr and 44% on O (40% on O3); and the lowest mode of the waves that double the cell, at M, is 59 cm⁻¹, with 53% of its kinetic energy on Pr, 23% on W and 22% on O (10% on O3). A mode can be low because its atoms are heavy, so these shares needn't show which atom is held most loosely.", "A separate calculation of its harmonic spectrum, by frozen waves, found no imaginary mode at its own wavevectors."]}, "run_times": {"this_property": ["Drawing of randomly displaced supercells: 2 s on 4 vCPUs (AMD EPYC).", "Our DFT code, r²SCAN single point, 54 runs: from 11 s (84 atoms, 4 k-points) to 64 s (140 atoms, 2×2×2 k-mesh) on 16 vCPUs (AMD EPYC), summing to 20 min.", "Our DFT code, r²SCAN DFPT permittivity and Born charges with their ground state (28 atoms, 36 k-points, 4×4×4 k-mesh for the field's response in a reduced basis): 3.1 min on 16 vCPUs (AMD EPYC).", "phono3py and FourPhonon, phonon Boltzmann transport with three-phonon scattering and randomly sampled four-phonon processes, after a fit of force constants to given forces (28 atoms, 225 three-phonon q-points): 7.4 min on 16 vCPUs (Intel Xeon).", "Together these used 8.2 vCPU-hours."]}}